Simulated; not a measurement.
{"formula": "NaPrS2", "space_group": "R-3m", "property": "refractive index and optical absorption", "method": {"name": "r²SCAN by independent particles, moved to HSE06's gap, without excitons, local fields, phonons or spin–orbit coupling", "program": "our DFT code", "known_error": "We have no test with 4f electrons held in the core, and in our tests on 54 other crystals with direct gaps over 1.2 eV, it missed the refractive index measured below the gap by 3% on average."}, "notes": ["The 4f electrons of Pr are held in the core, so every transition from or to them is missing, and the real crystal can absorb light below these onsets.", "The onsets share the error of HSE06's gap. In our tests on six semiconductors with 4f electrons in the core, HSE06's gap was narrower than the measured one, mostly an edge of absorption, by 0.35 eV on average and by up to 0.6.", "Coordinates of k are in the reciprocal axes of the conventional cell.", "The remaining notes are on the crystal's structure and ground state.", "Pr is calculated as trivalent, with its 4f electrons held in the core, so their moment and levels are left out. Its PAW file is pslibrary's, regenerated with an added f projector that was set by agreement with VASP.", "The gap in r²SCAN is usually too narrow, but the 4f levels that are left out, above all Pr's and Tb's, can really lie inside a wide gap, and make the real one narrower still."], "caution": "The crystal's structure or ground state is in some doubt; see the notes after the results.", "values": {"refractive_index_at_long_wavelengths": 2.24, "electronic_permittivity": 5.0, "refractive_index_at_589_nm": 2.36, "refractive_index_at_589_nm_by_polarisation": {"across c": 2.41, "along c": 2.26}, "birefringence_at_long_wavelengths": 0.123, "birefringence_at_589_nm": 0.151, "abbe_number": 13, "onset_of_direct_absorption_at_1_per_μm_eV": 3.66, "onset_above_band_gap_eV": 0.62, "onset_of_direct_absorption_at_10_per_μm_eV": 3.72, "direct_absorption_at_589_nm_per_μm": 0, "efficiency_of_an_ideal_solar_cell_0.5_μm_thick_by_direct_absorption_percent": 0.5}, "structure": {"cell": {"a": 4.159, "c": 19.965}, "sites": [["Na", "3a", 0, 0, 0], ["Pr", "3b", 0, 0, 0.5], ["S", "6c", 0, 0, 0.2457]], "relaxed_in": "r²SCAN", "starting_structure": "a calculated one from the Materials Project"}, "ground_state": {"method": "r²SCAN", "program": "our DFT code", "energy_above_hull_meV_per_atom": 0, "magnetic_order_without_4f_moments": "none"}, "notes_on_the_results": {"notes": ["Every transition is moved up by 0.59 eV, which makes the least direct gap 3.66 eV, as in HSE06. The band gap in HSE06 is 3.04 eV, and without phonons nothing is absorbed between the two.", "The transition across r²SCAN's least direct gap, at the zone-boundary point k = (0, 0.5, 1), is allowed: its Kane energy 2|p|²/m is 1.70 eV, as a mean over polarisations (0.87 across c and 3.4 along c). Another strong transition lies only 0.05 eV higher, and isn't counted.", "Up to 11 eV, the mean ε₂, smoothed by 0.1 eV, has peaks of 7.7 at 4.4 eV and 10 at 6.9 eV.", "Sunlight (AM1.5G) offers 1.6 mA/cm² above the band gap of 3.04 eV, of which a film 500 nm thick on a mirror, with no reflection at its front, absorbs 0.2 by direct transitions. With only the radiative loss of a perfect absorber with that gap, a film's efficiency would be 0.5%. With so indirect a gap a real film also absorbs with a phonon's help, as silicon does, and could be far more efficient.", "The remaining notes are on the crystal's structure and ground state.", "Only estimates put some other structures of this formula higher, so one may still be lower. They rest on stored DFT results in our DFT code's r²SCAN+rVV10, shifted by a fit to the scale of our DFT code's r²SCAN. Only the shift depends on structures that a learned potential relaxed."]}, "run_times": {"this_property": ["Our DFT code, HSE06 single point with band energies (4 atoms, 108 k-points, bands at 3 k-points): 26 s on 16 vCPUs (Intel Xeon).", "Our DFT code, r²SCAN single point with independent-particle optics (4 atoms, 196 k-points, 40 bands, k·p interpolation between the k-points): 25 s on 4 vCPUs (Intel Xeon).", "Our DFT code, r²SCAN single point with independent-particle optics (4 atoms, 196 k-points, 1 k-point for the optics, 14 empty bands): 8 s on 4 vCPUs (Intel Xeon).", "Together these used 9.1 vCPU-minutes."]}}